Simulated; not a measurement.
{"formula": "CsCaF3", "space_group": "Pm-3m", "property": "point defect", "of": {"defect": "interstitial F"}, "method": {"name": "r²SCAN supercell at one k-point, searched from several starting structures in PBEsol, relaxed in VASP, given its energies by single points in our DFT code, corrected for its size, and set against HSE06's band edges", "program": "VASP 6.6.1 for the supercells' structures, with our DFT code for their energies, our DFT code for the band edges and the permittivity, and pydefect 0.10.1 for the correction", "known_error": "This sort of defect wasn't checked systematically, but donors' levels deeper than 0.1 eV were 0.4 eV from measured ones on average, and anion vacancies' 0.6 eV; formation energies were 0.5 eV off for Schottky and Frenkel pairs, nearly all in halides, and a like calculation of neutral oxygen vacancies was 0.8 eV off. All those tests but the oxygen vacancies' had VASP's energies for the supercells, and not our DFT code's. The cells weren't relaxed again in our DFT code, which would usually change the energies only slightly. A capture's relaxation and emission peak are more sensitive to that."}, "notes": ["Charges from +1 to −1 were calculated, in a supercell of 50 atoms whose images lie 10.1 Å apart. There, at one mean-value k-point, away from Γ, VASP relaxed eleven defect structures with PBEsol, and then, with r²SCAN, the best at each charge that the defect held. A relaxation stops, often at its first step in the second functional, once it is predicted to gain under 4 meV more in the first or 8 meV in the second, and that gain is counted. One that runs out of steps may have up to 50 meV left. The size correction (after Kumagai and Oba) uses a static permittivity of 8.1.", "The remaining notes are on the crystal's structure and ground state.", "The gap of a halide in r²SCAN is typically 25 to 35% too narrow, by our tests."], "caution": "Some of these results are doubtful; see the notes after them.", "structure": {"cell": {"a": 4.517}, "sites": [["Cs", "1a", 0, 0, 0], ["Ca", "1b", 0.5, 0.5, 0.5], ["F", "3c", 0, 0.5, 0.5]], "relaxed_in": "r²SCAN", "starting_structure": "a calculated one from the Materials Project"}, "values": {"host_band_gap_eV": 9.24, "stable_charges": [1, 0, -1], "transition_levels": [{"charges": "+1/0", "above_valence_band_eV": 0.67, "below_conduction_band_eV": 8.57}, {"charges": "0/-1", "above_valence_band_eV": 2.72, "below_conduction_band_eV": 6.52}], "formation_energy_with_fermi_level_at_valence_band_top_eV": {"+1": 0.87, "0": 1.54, "-1": 4.26}, "formation_energy_with_fermi_level_in_mid_gap_eV": -0.36, "growth_for_these_energies": {"favours_the_defect": "most", "chemical_potentials_from_elements_at_0_K_eV": {"F": -1.09}, "in_equilibrium_with": ["F₂ gas at 1000 K and 1 bar"]}, "opposite_growth": {"chemical_potentials_from_elements_at_0_K_eV": {"F": -5.97}, "in_equilibrium_with": ["elemental Cs", "solid CaF₂ from the Materials Project"], "adds_to_formation_energy_eV": 4.88}, "unpaired_electrons": {"+1": null, "0": 1, "-1": 0}, "capture_of_a_carrier": {"charge_before": 0, "captures": "electron", "zero_phonon_line_eV": 6.52, "relaxation_energy_eV": null, "mean_phonon_energy_meV": null, "huang_rhys_factor": null, "classical_barrier_to_nonradiative_capture_eV": null, "emission_peak_if_radiative_eV": null, "emission_width_at_300_K_eV": null}}, "ground_state": {"method": "r²SCAN", "program": "our DFT code", "energy_above_hull_meV_per_atom": 0, "magnetic_order": "none"}, "notes_on_the_results": {"notes": ["Aligned by the mean electrostatic potential, HSE06's valence-band top lies 1.04 eV below r²SCAN's, and its conduction-band bottom 0.16 eV above r²SCAN's, whose gap is 8.04 eV with the supercell's settings. Unless it is said below, a deep level stays put while those edges move, so its depth changes by that edge's shift.", "The formation energies and levels are from single points in our DFT code with r²SCAN, at the same k-point, on the structures that VASP relaxed: the perfect cell's and the defect's at charges of +1, 0 and −1. The elements' energies are our DFT code's too, as the chemical potentials are. The structures, the spins, the orbitals that decide which states count and the relaxation that follows a capture are VASP's. So are r²SCAN's own gap and band edges above, and the energy by which the perfect crystal traps a carrier, which therefore compares only roughly with the energies here.", "At a charge of −1, it has 2 Ca at 2.32 Å, 3 F at 2.41 to 2.73 Å and 2 Cs at 2.70 Å, and one F atom has moved 1.2 Å away from it. At a charge of 0, with one unpaired electron and 95% of the atoms' spin on two F, it has 1 F at 1.91 Å, and one F atom has moved 1.0 Å away from it. At a charge of +1, it has 2 F at 1.72 to 1.78 Å.", "From its element at 0 K, whatever else that would form, it costs 1.09 eV less.", "At a charge of 0 the defect can capture an electron from the conduction-band bottom, which frees 6.52 eV. The energy that the atoms then give to phonons is too sensitive to the small forces that were left on the initial structure, so it isn't given, and nor is what follows from it. Any error in HSE06's gap passes into these energies. The electron is taken from its band's edge, though by this method it first traps itself in this crystal, by perhaps 0.23 eV, which would lower the zero-phonon line by as much.", "The spin isn't settled, since with two unpaired electrons the charge of +1 lies only about 0.12 eV higher than with none.", "F₂ is taken as no richer than at 1000 K and 1 bar, and all else is at 0 K. With the Fermi level less than 4.98 eV below the conduction-band bottom its energy is below zero, so it would form until it had pushed the Fermi level back.", "The level (+1/0) lies inside r²SCAN's own valence band, and would leave the gap if it moved with that edge to HSE06's. By this method, the last hole at a charge of +1 is bound hardly more deeply, if at all, than one that traps itself in the perfect crystal, which gains 1.48 eV with its self-interaction avoided. So it may belong or pass to the host, and that charge may not be stable. Each charge's spin was chosen at a k-point that splits degenerate levels, and in PBEsol unless another came close there, so a higher one may be the true one. Only its likeliest places were calculated, so a lower one may have been missed. Only the nearest neighbours are listed, so longer bonds may be left out. HSE06 often makes so wide a gap too narrow, by a few tenths of an eV or, in the widest, by over 2 eV, so levels may lie further from one edge or both than is given, and one just inside the true gap may be missed. The edges' error also passes into the formation energies of charged states, and of those with a shallow or localised carrier."]}, "run_times": {"this_property": ["Our DFT code, r²SCAN single point (5 atoms, 5×5×5 k-mesh): 4 s on 4 vCPUs (Intel Xeon).", "Our DFT code, HSE06 single point with band energies (5 atoms, 54 k-points, bands at 1 k-point): 6 s on 16 vCPUs (AMD EPYC).", "Our DFT code, r²SCAN single point with band energies (5 atoms, 256 k-points, bands at 4 k-points): 5 s on 4 vCPUs (Intel Xeon).", "Our DFT code, r²SCAN DFPT Γ-point phonons, permittivity and Born charges with their ground state (5 atoms, 5×5×5 k-mesh, further k-points of its own for the field's response): 15 s on 4 vCPUs (AMD EPYC).", "pydefect, finite-size charge corrections, 14 runs: 1 to 4 s each on 4 vCPUs, summing to 20 s.", "Our DFT code, r²SCAN single point, 4 runs (1 k-point): from 21 s (50 atoms) to 64 s (51 atoms, charged cell) on 4 vCPUs (Intel Xeon), summing to 2.7 min.", "Its runs, timed or not, include those on the perfect crystal, and any on an element, but not those behind its hull of competing phases."]}}